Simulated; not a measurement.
{"formula": "LiY3Si2O8F2", "space_group": "C2/c", "property": "large polarons", "method": {"name": "r²SCAN, by Fröhlich's model and Feynman's solution of it, from the band masses, the Born charges and the vibrations at Γ", "program": "dft", "known_error": "In our tests on six simple semiconductors and halides, the electrons' coupling lay within 20% of the value that follows from measurements in five (listed by Devreese, arXiv:cond-mat/0004497) and was half of it in CuCl (whose measured phonon we took from memory), and holes, edges of d or f bands and compounds of Pb, Bi or Po weren't tested."}, "notes": ["Masses are in electron masses, at the polar phonons' energy from each band edge, and α is the Fröhlich coupling. The model leaves out short-range forces, which can trap a carrier whatever its α.", "Here k is in the reciprocal vectors of the cell that is given.", "The remaining notes are on the crystal's structure and ground state.", "The gap in r²SCAN is typically 20 to 30% too narrow, by our tests."], "values": {"electron_frohlich_coupling": 3.59, "electron_polaron_binding_meV": 235, "electron_polaron_mass_m_e": 2.4, "hole_frohlich_coupling": null, "hole_polaron_binding_meV": null, "hole_polaron_mass_m_e": null, "mean_longitudinal_polar_phonon_meV": 62}, "structure": {"cell": {"a": 17.666, "b": 4.882, "c": 11.624, "beta": 131.18}, "sites": [["Li", "4c", 0.25, 0.25, 0], ["Y", "4e", 0, 0.7147, 0.25], ["Y", "8f", 0.1237, 0.2978, 0.5917], ["Si", "8f", 0.1405, 0.2736, 0.2948], ["O", "8f", 0.036, 0.4142, 0.1401], ["O", "8f", 0.1324, 0.0579, 0.7876], ["O", "8f", 0.1495, 0.4219, 0.4298], ["O", "8f", 0.2243, 0.3954, 0.2908], ["F", "8f", 0.0748, 0.1086, 0.9792]], "relaxed_in": "r²SCAN", "starting_structure": "a measured one from the Crystallography Open Database"}, "ground_state": {"method": "r²SCAN", "program": "dft", "energy_above_hull_meV_per_atom": 0, "magnetic_order": "none"}, "notes_on_the_results": {"notes": ["ε∞ is 3.10 and ε₀ is 12.3, and 1/ε∞ − 1/ε₀, as a mean over directions, is 0.240. The longitudinal polar modes that screen most lie between 32 and 126 meV. One mean stands for them only roughly.", "Electrons, at Γ: the conductivity mass is 1.1, and α uses ⟨√m⟩² = 0.94. Summed over the polar modes, α is 3.59, and with a mean phonon of 62 meV the length √(ħ/2mω) is 8.1 Å. The polaron is bound by 235 meV, and its mass is 2.4.", "Holes, at the zone-boundary point k = (1, 0, 0): the conductivity mass is 5.3, and α uses ⟨√m⟩² = 4.8. Summed over the polar modes, α is 8.05, and with a mean phonon of 62 meV the length √(ħ/2mω) is 3.6 Å. The polaron is bound by 611 meV, and its mass is 250. With the band's anisotropy, the coupling adds to the polaron's mass, to first order, as α = 9.71 would in a round band. By direction and band, the masses run from about 2.5 to 13 or more, so one mass stands for them only roughly. The polaron's binding and mass are unsure, since so strongly coupled a carrier may well trap itself and hop, which a large polaron's model doesn't describe. Many carriers would lie further from the edge than the band was followed, so the conductivity mass and the polaron's mass are rough. None of these numbers for the holes counts as a value, since in r²SCAN another valley at a point near k = (0, 0.41, 0), or a flat stretch of the band, lies within 0.05 eV of their edge, and the model leaves that out.", "Each band within 0.12 eV of an edge is calculated out to 0.4 Å⁻¹ from it, and interpolated smoothly between the calculated directions. The conductivity mass is from the carriers' mean squared speed in those bands, by Boltzmann's weights. Their kT is set to two fifths of the phonons' energy, so that a parabolic band's current would be carried at that energy.", "For the coupling and the range of masses, a band is taken as a parabola in each direction, which understates α and the polaron's mass where it flattens further out. Where it doesn't reach the phonons' energy, the parabola is fitted where it comes nearest to that, and is rough. In the coupling, a split-off band counts by its Boltzmann factor at 300 K, or is left out if it's over 0.04 eV away and flat in some direction. A polaron's mass is the conductivity mass times the factor that Feynman's whole solution gives for the ellipsoid that best fits its band."]}, "run_times": {"this_property": ["r²SCAN DFPT Γ-point phonons, permittivity and Born charges with their ground state (32 atoms, 24 k-points, further k-points of its own for the field's response): 61 s on 16 vCPUs (AMD EPYC).", "r²SCAN single point with band energies, 4 runs (32 atoms, 24 k-points): from 6 s (bands at 15 k-points) to 22 s (bands at 105 k-points) on 16 vCPUs (AMD EPYC), summing to 51 s.", "r²SCAN single point with band energies (32 atoms, 24 k-points, bands at 8 k-points): 19 s on 4 vCPUs (Intel Xeon).", "Together these used 31 vCPU-minutes."]}}